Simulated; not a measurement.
{"formula": "Zr2Ni17", "space_group": "R-3m", "property": "electric field gradients and quadrupole couplings", "method": {"name": "r²SCAN", "program": "our DFT code", "known_error": "In our tests on 74 crystals, none a known magnet or with a U, 83 quadrupole couplings lay typically 10% from the measured ones, but small ones can be far off, and in four salts with nearly degenerate d orbitals Fe's Mössbauer splittings were mostly 1.6 to 3 times too large."}, "notes": ["The gradients are for atoms at rest. Vzz is the tensor's principal value of largest size. A coupling is the size of eQVzz/h, for the isotope's tabulated quadrupole moment Q (Stone, IAEA, INDC(NDS)-0833, 2021). A site's number counts its element's sites in the structure's order.", "The gradient at Ni1, Ni2, Ni3 and Ni4 is less sure than the known error says. In our repeats of gradients over 0.3 × 10²¹ V/m² that passed our other checks, our DFT code's and VASP's sizes differed by over a quarter at 17 of 48 sites of Ni and 12 of 44 of Ir, against 4% of all others.", "The gradients are those of the magnetic state, whose order, uneven filling of the orbitals or slight distortion can give a site a gradient or an asymmetry that the structure's symmetry forbids. Where it makes a site's atoms differ, the largest is given. An NQR line leaves out the hyperfine field of that order, which would split it.", "The remaining notes are on the crystal's structure and ground state.", "r²SCAN can give a metal moments that are too large, or that the real one lacks, and can choose the wrong order."], "caution": "Some of these results are doubtful; see the notes after them.", "values": {"sites": {"Zr": {"Vzz_1e21_V_per_m2": 3.87, "asymmetry": 0.0, "isotope": "91Zr", "quadrupole_coupling_size_MHz": 16.5, "highest_NQR_line_MHz": 4.94}, "Ni1": {"Vzz_1e21_V_per_m2": -0.25, "asymmetry": 0.0, "Vzz_axis": "along c (towards a neighbouring Ni)", "isotope": "61Ni", "quadrupole_coupling_size_MHz": 0.998, "highest_NQR_line_MHz": 0.499}, "Ni2": {"Vzz_1e21_V_per_m2": -0.66, "asymmetry": 0.88, "Vzz_axis": "at right angles to c", "isotope": "61Ni", "quadrupole_coupling_size_MHz": 2.57, "highest_NQR_line_MHz": 1.44}, "Ni3": {"Vzz_1e21_V_per_m2": -0.79, "asymmetry": 0.75, "Vzz_axis": "at 72° to its shortest bond (to Ni)", "isotope": "61Ni", "quadrupole_coupling_size_MHz": 3.1, "highest_NQR_line_MHz": 1.69}, "Ni4": {"Vzz_1e21_V_per_m2": -0.99, "asymmetry": 0.71, "Vzz_axis": "at right angles to c", "isotope": "61Ni", "quadrupole_coupling_size_MHz": 3.87, "highest_NQR_line_MHz": 2.09}}}, "structure": {"cell": {"a": 8.081, "c": 11.826}, "sites": [["Zr", "6c", 0, 0, 0.3372], ["Ni", "6c", 0, 0, 0.1006], ["Ni", "9d", 0.5, 0, 0.5], ["Ni", "18f", 0.3023, 0, 0], ["Ni", "18h", 0.1647, 0.8353, 0.4875]], "relaxed_in": "r²SCAN", "starting_structure": "a calculated one from the Alexandria database"}, "ground_state": {"method": "r²SCAN", "program": "our DFT code", "energy_above_hull_meV_per_atom": 44, "magnetic_order": "ferromagnetic"}, "notes_on_the_results": {"notes": ["At Ni1, a coarser mesh of k-points changes the gradient by 8%.", "By Löwdin's projections, Ni2's d orbitals hold 8.82 electrons, and dxy + dx²−y² − (dxz + dyz)/2 − dz² is +0.04, with z along the axis of Vzz; Ni3's d orbitals hold 8.85 electrons, and dxy + dx²−y² − (dxz + dyz)/2 − dz² is −0.06, with z along the axis of Vzz; Ni4's d orbitals hold 8.82 electrons, and dxy + dx²−y² − (dxz + dyz)/2 − dz² is +0.08, with z along the axis of Vzz. These counts move charge from anions to cations, so they compare only between sites with like neighbours, and to about 0.03 electron. A positive imbalance makes Vzz more positive, but uneven p orbitals, which aren't counted, often outweigh it.", "At Zr, a coarser mesh of k-points may change the gradient by up to a quarter, or by 0.04 × 10²¹ V/m² where it is small.", "Where the asymmetry is near 1, Vzz's sign and axis say little."]}, "run_times": {"this_property": ["Our DFT code, r²SCAN single point with electric field gradients, 2 runs (19 atoms, spin-polarised): 94 s (500 k-points) and 3.0 min (832 k-points) on 16 vCPUs (Intel Xeon).", "Our DFT code, r²SCAN single point (19 atoms, 432 k-points, spin-polarised): 2.0 min on 16 vCPUs (Intel Xeon).", "Together these used 1.7 vCPU-hours."]}}